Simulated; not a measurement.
{"material": "amorphous SiO₂/largely crystalline HfO₂ with an oxide layer of 75% Gd and 25% Sr", "family": "dipole layers between amorphous silica and largely crystalline hafnia", "design": {"dopant": "Sr", "codopant": "Gd", "share": 75}, "added_cations_1e14_per_cm2": {"Gd": 5.44, "Sr": 1.81}, "method": "Learned potentials made this structure. NEP89 quenched the two films, and PET-MAD relaxed them, and then, with every mass set to 25 u, melted the middle of the stack at 5000 K, held it at 3200 K for 4.5 ps, cooled it to 1400 K in 9 ps and then to 100 K, and relaxed it. r²SCAN in VASP at 420 eV (PAW, Γ point, dipole correction) then relaxed it for up to 12 steps, towards 0.12 eV/Å. Atoms tagged 0 stayed where the potentials put them, and those tagged 2 moved as one body. A threshold shift is the vacuum step of a blank, which is the same stack with a layer of HfO₂, less this stack's. The learned potential is poor for open 4f shells, so it melted Y in place of Gd, and only the DFT relaxation tells the two apart. There Gd is trivalent, with its 4f electrons held in the core, so their levels are left out of the gap. Our DFT code has no PAW file of Eu, Gd or Yb with 4f in the core, so VASP calculated these cells. The undoped ones are our DFT code's.", "check_against_measurements": "This method missed its check: for six elements, differences between mean shifts were 0.32 V off, where 0.25 was allowed and predicting no change gives 0.44. That supports a large change's direction, and not its size. The other quantities are unchecked. Measured with Gd alone, in other stacks: about −0.35 V from a cap of unknown dose, though +0.11 V without the gate's silicon overlayer (Caraveo-Frescas et al., Applied Physics Letters, 2012). Measured with Sr alone, in other stacks: the most negative of five caps of unknown dose (Kirsch et al., Applied Physics Letters, 2008), whose shifts were 0.25 to 0.6 V in size (Sivasubramani et al., VLSI Symposium 2007).", "limits": "There is no silicon channel, gate metal or fixed charge, and the layer was put at the interface by hand. The potentials have no explicit long-range electrostatics. PET-MAD's energies favour large dipoles more than r²SCAN's do, so it probably exaggerates differences between layers. The slab's free faces can set its gap. The melt's height is fixed by an assumed volume for each oxide, which the added thickness mostly repeats.", "note": "This is one small glass. Its step scatters from glass to glass by 0.6 to 1.2 V, depending on the layer, so only the mean of many is a prediction. A state's shares are of its weight inside VASP's PAW spheres, and another division would give other shares.", "zero_of_the_shifts": "The blank only adds HfO₂ to HfO₂, which should shift nothing, yet its vacuum step lies 0.26 ± 0.05 V from that of the stack with no layer, for an unknown cause. So the zero of these shifts is unsure by about that much, and those from the blank were mostly more negative than the measured ones.", "threshold_shift_of_all_cells_V": {"mean": -0.618, "standard_error": 0.074, "cells": 128, "mean_from_the_stack_with_no_layer": -0.353}, "r2SCAN": {"vacuum_step_hafnia_less_silica_eV": -1.366, "slab_gap_eV": 4.405, "highest_filled_state_shares": {"O": 0.95, "Si": 0.0, "Hf": 0.05, "Gd": 0.0, "Sr": 0.0}, "lowest_empty_state_shares": {"O": 0.14, "Si": 0.0, "Hf": 0.82, "Gd": 0.03, "Sr": 0.0}, "threshold_shift_V": -0.226, "largest_force_left_eV_per_angstrom": 0.169, "dopants": {"Gd": {"effective_coordination_number": 5.54, "oxygen_bond_angstrom": 2.299, "share_of_its_oxygens_on_Si": 0.61, "share_of_its_oxygens_on_Hf": 0.5}, "Sr": {"effective_coordination_number": 4.94, "oxygen_bond_angstrom": 2.521, "share_of_its_oxygens_on_Si": 0.42, "share_of_its_oxygens_on_Hf": 0.67}}, "Si_O_Si_bridges": 40, "oxygens_on_one_Si": 16, "O_O_bonds": 0}, "structure_from_the_learned_potentials": {"cell_angstrom": [10.5, 10.5, 29.0], "elements": "O O O Si O Si O Si O O O Si Si O Si O Si O O Si O O O Si Si O O O Si Si O Si O Si O Si O Si O Si O O Si O Si O O O O Si O O O O O O O O O O Si O Si O Si O O O O O Si O O O O O Hf O Hf Hf Hf Hf O O O O Hf O O Hf O O Hf O O Hf O O Hf O O O Hf O O O O Hf O Hf Hf O O O Hf O Hf O Hf O Hf O O Hf O O O O O O O O O O Hf Hf O Hf O Hf O O Hf O O Gd Gd O O Gd O Sr O O Gd O Gd Gd O Sr O O O", "tags": "0001011001011100000101101101110001101010100110110100101011000011010100011111211122112121222222122211211121212212221112121112222121121121221221121111111111111111111", "positions_angstrom": [[5.747, 2.725, 7.519], [1.735, 3.892, 5.55], [0.318, 4.396, 7.697], [6.347, 2.969, 8.986], [6.294, 5.914, 7.379], [8.81, 3.23, 12.514], [1.38, 3.878, 9.865], [0.259, 4.372, 6.07], [9.318, 0.576, 5.289], [0.805, 8.445, 12.834], [5.131, 6.697, 5.283], [1.22, 9.7, 11.82], [0.498, 5.054, 9.158], [6.224, 9.275, 12.826], [8.843, 1.992, 5.949], [10.344, 5.91, 5.666], [7.461, 5.685, 8.481], [9.013, 8.357, 5.929], [1.593, 8.544, 7.653], [6.077, 9.904, 11.258], [6.5, 4.325, 5.328], [5.51, 9.007, 10.006], [8.176, 9.637, 14.571], [5.953, 2.95, 5.93], [1.566, 8.1, 9.228], [9.088, 7.002, 12.051], [3.918, 0.04, 8.516], [9.694, 5.192, 10.116], [0.329, 4.903, 15.913], [4.26, 8.948, 8.922], [9.634, 3.344, 5.459], [9.035, 6.769, 6.131], [1.346, 0.962, 8.321], [1.359, 3.828, 11.484], [5.333, 0.752, 11.462], [6.416, 5.857, 5.75], [0.763, 9.058, 10.306], [2.049, 9.017, 6.17], [7.098, 1.544, 9.306], [10.226, 0.905, 8.352], [7.414, 6.338, 9.998], [4.352, 7.884, 7.622], [3.193, 3.701, 6.278], [1.131, 6.547, 9.167], [8.551, 5.83, 11.087], [0.735, 9.336, 5.313], [3.084, 8.25, 9.784], [8.098, 4.639, 12.139], [9.304, 1.963, 7.518], [8.17, 1.117, 10.403], [8.743, 6.346, 7.703], [9.842, 10.011, 7.625], [6.34, 0.984, 14.779], [4.4, 3.028, 5.365], [0.056, 0.251, 12.368], [3.531, 5.275, 6.759], [5.279, 3.427, 10.055], [8.93, 2.638, 14.014], [7.236, 1.981, 5.614], [2.794, 10.474, 6.278], [9.833, 9.723, 6.025], [7.792, 6.409, 5.175], [6.575, 9.887, 14.406], [10.379, 3.34, 12.07], [3.943, 6.858, 6.386], [9.676, 1.004, 9.858], [7.516, 4.09, 8.798], [2.691, 10.188, 12.075], [2.828, 7.73, 5.572], [3.059, 2.506, 7.401], [2.815, 0.906, 7.63], [7.731, 10.102, 10.96], [0.552, 2.638, 18.239], [2.708, 1.693, 15.22], [0.782, 4.2, 14.539], [0.141, 5.131, 19.269], [0.494, 5.55, 23.394], [4.773, 3.108, 13.764], [9.3, 3.888, 18.567], [0.451, 1.289, 19.764], [2.245, 8.214, 22.29], [7.493, 5.551, 23.394], [5.822, 3.465, 16.474], [7.745, 5.108, 18.853], [7.495, 6.803, 21.811], [2.24, 2.662, 20.222], [9.243, 8.214, 22.293], [2.621, 6.9, 14.702], [7.492, 4.079, 22.007], [5.741, 2.963, 22.296], [0.493, 9.329, 22.007], [9.242, 4.403, 23.822], [7.495, 0.298, 23.4], [7.491, 1.552, 21.819], [1.666, 5.059, 16.916], [0.494, 0.297, 23.401], [5.748, 9.651, 23.822], [2.244, 4.401, 23.824], [2.148, 7.329, 16.559], [2.494, 5.74, 19.603], [7.496, 9.332, 22.003], [5.373, 5.731, 19.165], [7.306, 6.955, 19.562], [0.072, 0.936, 15.949], [5.738, 1.595, 23.773], [7.486, 0.214, 17.454], [2.242, 6.843, 23.762], [2.036, 4.075, 18.7], [5.743, 6.846, 23.764], [3.992, 5.55, 23.392], [4.761, 2.208, 15.407], [3.99, 4.077, 22.004], [9.241, 9.649, 23.825], [9.245, 1.593, 23.773], [3.957, 7.116, 19.658], [9.204, 7.706, 20.07], [4.012, 1.487, 19.367], [2.241, 1.591, 23.775], [0.615, 7.036, 19.702], [5.741, 4.405, 23.818], [1.99, 0.561, 16.721], [0.044, 6.486, 15.594], [5.542, 9.106, 15.344], [2.241, 2.96, 22.299], [0.493, 6.802, 21.809], [3.994, 6.803, 21.809], [2.246, 9.648, 23.82], [5.701, 8.104, 20.166], [9.246, 6.844, 23.766], [9.251, 2.637, 20.184], [5.649, 0.251, 19.438], [0.493, 1.55, 21.817], [9.565, 4.084, 16.556], [2.245, 8.183, 20.227], [9.241, 2.962, 22.298], [5.952, 3.977, 18.408], [3.99, 1.551, 21.817], [5.746, 8.214, 22.29], [5.794, 2.719, 19.99], [3.996, 0.298, 23.4], [3.998, 9.33, 22.006], [7.712, 2.627, 18.062], [7.544, 1.086, 19.395], [0.493, 4.077, 22.007], [2.224, 2.63, 12.118], [8.363, 1.786, 15.971], [5.608, 9.409, 17.573], [2.174, 9.289, 15.969], [2.09, 0.474, 18.831], [0.888, 6.362, 13.474], [8.06, 2.091, 11.661], [9.218, 8.956, 17.06], [3.876, 3.293, 18.324], [1.811, 5.271, 11.962], [0.819, 2.019, 13.877], [7.234, 7.923, 17.893], [4.372, 2.566, 11.768], [9.072, 9.091, 12.615], [3.788, 7.751, 17.733], [3.58, 8.834, 13.792], [9.378, 0.154, 19.371], [4.132, 0.819, 17.302], [0.689, 7.818, 17.895]]}, "structure_after_r2SCAN": {"cell_angstrom": [10.5, 10.5, 29.0], "elements": "O O O Si O Si O Si O O O Si Si O Si O Si O O Si O O O Si Si O O O Si Si O Si O Si O Si O Si O Si O O Si O Si O O O O Si O O O O O O O O O O Si O Si O Si O O O O O Si O O O O O Hf O Hf Hf Hf Hf O O O O Hf O O Hf O O Hf O O Hf O O Hf O O O Hf O O O O Hf O Hf Hf O O O Hf O Hf O Hf O Hf O O Hf O O O O O O O O O O Hf Hf O Hf O Hf O O Hf O O Gd Gd O O Gd O Sr O O Gd O Gd Gd O Sr O O O", "tags": "0001011001011100000101101101110001101010100110110100101011000011010100011111211122112121222222122211211121212212221112121112222121121121221221121111111111111111111", "positions_angstrom": [[5.747, 2.725, 7.519], [1.735, 3.892, 5.55], [0.318, 4.396, 7.697], [6.374, 2.927, 8.983], [6.294, 5.914, 7.379], [8.73, 3.052, 12.459], [1.33, 3.744, 9.806], [0.259, 4.372, 6.07], [9.318, 0.576, 5.289], [0.806, 8.276, 12.746], [5.131, 6.697, 5.283], [1.177, 9.576, 11.783], [0.508, 4.996, 9.168], [6.319, 8.941, 12.651], [8.843, 1.992, 5.949], [10.344, 5.91, 5.666], [7.461, 5.685, 8.481], [9.013, 8.357, 5.929], [1.593, 8.544, 7.653], [6.114, 9.703, 11.16], [6.5, 4.325, 5.328], [5.554, 8.877, 9.878], [8.103, 9.364, 14.518], [5.953, 2.95, 5.93], [1.567, 8.046, 9.207], [9.08, 6.794, 12.099], [3.918, 0.04, 8.516], [9.69, 5.142, 10.103], [0.294, 4.532, 15.777], [4.248, 8.934, 8.891], [9.634, 3.344, 5.459], [9.035, 6.769, 6.131], [1.346, 0.962, 8.321], [1.281, 3.618, 11.422], [5.321, 0.499, 11.466], [6.416, 5.857, 5.75], [0.727, 8.989, 10.257], [2.049, 9.017, 6.17], [7.113, 1.473, 9.206], [10.226, 0.905, 8.352], [7.408, 6.301, 10.015], [4.352, 7.884, 7.622], [3.193, 3.701, 6.278], [1.166, 6.484, 9.167], [8.511, 5.683, 11.081], [0.735, 9.336, 5.313], [3.078, 8.243, 9.777], [8.021, 4.474, 12.084], [9.304, 1.963, 7.518], [8.14, 1.01, 10.331], [8.743, 6.346, 7.703], [9.842, 10.011, 7.625], [6.121, 0.511, 14.64], [4.4, 3.028, 5.365], [-0.033, 0.082, 12.293], [3.531, 5.275, 6.759], [5.329, 3.301, 10.104], [8.833, 2.402, 13.928], [7.236, 1.981, 5.614], [2.794, 10.474, 6.278], [9.833, 9.723, 6.025], [7.792, 6.409, 5.175], [6.487, 9.452, 14.281], [10.275, 3.188, 11.964], [3.943, 6.858, 6.386], [9.673, 0.972, 9.853], [7.516, 4.09, 8.798], [2.622, 10.111, 12.112], [2.828, 7.73, 5.572], [3.059, 2.506, 7.401], [2.815, 0.906, 7.63], [7.741, 9.97, 10.824], [0.581, 2.077, 18.004], [2.586, 1.326, 15.177], [0.721, 3.901, 14.366], [0.168, 4.553, 19.052], [0.504, 4.924, 23.162], [4.631, 2.733, 13.771], [9.327, 3.323, 18.375], [0.433, 0.736, 19.554], [2.255, 7.588, 22.057], [7.502, 4.925, 23.162], [6.0, 2.842, 16.304], [7.766, 4.524, 18.673], [7.504, 6.177, 21.578], [2.262, 2.108, 19.978], [9.253, 7.588, 22.06], [2.528, 6.52, 14.521], [7.501, 3.453, 21.774], [5.75, 2.337, 22.064], [0.502, 8.703, 21.774], [9.251, 3.777, 23.589], [7.504, -0.328, 23.168], [7.501, 0.926, 21.586], [1.661, 4.625, 16.742], [0.503, -0.328, 23.168], [5.758, 9.025, 23.589], [2.253, 3.775, 23.592], [2.116, 6.897, 16.388], [2.509, 5.128, 19.427], [7.506, 8.706, 21.771], [5.396, 5.16, 18.923], [7.314, 6.37, 19.344], [-0.027, 0.431, 15.802], [5.748, 0.969, 23.54], [7.396, -0.333, 17.306], [2.251, 6.217, 23.53], [2.058, 3.522, 18.453], [5.753, 6.22, 23.532], [4.002, 4.924, 23.16], [4.64, 1.763, 15.368], [3.999, 3.451, 21.772], [9.251, 9.024, 23.592], [9.254, 0.967, 23.54], [3.961, 6.49, 19.458], [9.21, 7.101, 19.872], [3.994, 0.931, 19.124], [2.25, 0.965, 23.543], [0.625, 6.444, 19.501], [5.75, 3.779, 23.586], [1.855, 0.112, 16.57], [-0.014, 6.123, 15.519], [5.504, 8.533, 15.137], [2.251, 2.334, 22.067], [0.502, 6.176, 21.577], [4.003, 6.177, 21.576], [2.255, 9.022, 23.587], [5.7, 7.509, 19.932], [9.255, 6.218, 23.534], [9.306, 2.069, 19.988], [5.598, -0.305, 19.266], [0.503, 0.924, 21.585], [9.569, 3.67, 16.42], [2.266, 7.568, 20.018], [9.251, 2.337, 22.066], [6.01, 3.412, 18.223], [4.0, 0.926, 21.585], [5.756, 7.588, 22.058], [5.785, 2.148, 19.768], [4.005, -0.328, 23.167], [4.007, 8.704, 21.773], [7.748, 2.06, 17.934], [7.501, 0.506, 19.208], [0.503, 3.452, 21.775], [2.101, 2.376, 12.01], [8.15, 1.306, 15.774], [5.555, 8.793, 17.427], [2.118, 8.849, 15.823], [2.053, -0.09, 18.643], [0.712, 6.12, 13.338], [7.938, 1.947, 11.597], [9.218, 8.485, 16.913], [3.896, 2.745, 18.02], [1.793, 5.041, 11.901], [0.762, 1.721, 13.797], [7.258, 7.338, 17.689], [4.28, 2.311, 11.715], [9.008, 8.929, 12.528], [3.763, 7.16, 17.549], [3.48, 8.45, 13.632], [9.364, -0.394, 19.152], [4.085, 0.282, 17.115], [0.692, 7.326, 17.763]]}, "run_times": ["melt and quench of 2 cells with the learned potential PET-MAD, 64 runs (163 atoms): 2,127 to 6,183 s each on 4 vCPUs (AMD EPYC, Intel Xeon).", "r²SCAN relaxation in VASP, 128 runs (163 atoms): 764 to 6,133 s each on 16 vCPUs (AMD EPYC, Intel Xeon).", "HSE06 single point in VASP, 4 runs (163 atoms): 1,410 to 1,821 s each on 16 vCPUs (AMD EPYC, Intel Xeon)."]}